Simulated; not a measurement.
{"material": "amorphous Hf₆₀Al₁₆Zr₁₆La₈ oxide", "nominal_atomic_percent": {"Al": 5.56, "Hf": 20.83, "La": 2.78, "O": 65.28, "Zr": 5.56}, "how_its_cells_were_made": "The learned potential PET-MAD-S 1.6 cooled 6 melts of about 99 atoms (starting temperature 4100 to 4500 K) at 91 to 99 K/ps, with its pressure corrected to DFT's, to 45% of their starting temperature, and then to 300 K in a few ps. VASP, in r²SCAN+rVV10 without spin, then relaxed each glass's atoms and volume at 0 K. Springs kept the hot anions from pairing. So fast a quench leaves more disorder than a real glass has, and the composition may really crystallise or unmix.", "cell": "Number 2 of 6. One cell's values scatter about the glass's.", "atoms_in_the_cell": {"Al": 6, "Hf": 21, "La": 2, "O": 64, "Zr": 5}, "structure": {"method": "A learned potential's quench, last relaxed in r²SCAN+rVV10 by our DFT code.", "cubic_cell_side_angstrom": 10.576, "positions_angstrom": {"Al": [[9.3, 4.41, 10.41], [9.42, 10.55, 1.85], [3.71, 8.01, 9.71], [3.67, 0.32, 8.45], [0.64, 5.56, 8.99], [6.96, 0.55, 6.77]], "Hf": [[7.85, 7.09, 8.4], [1.14, 9.73, 0.04], [9.52, 2.08, 4.79], [3.54, 8.97, 3.12], [4.39, 0.6, 0.82], [8.9, 3.15, 7.82], [6.16, 3.73, 5.55], [8.83, 7.18, 0.8], [4.26, 1.07, 5.63], [9.78, 5.73, 6.02], [5.99, 2.84, 9.48], [1.36, 0.93, 2.98], [3.96, 3.15, 3.04], [6.75, 8.82, 3.06], [4.01, 5.95, 4.16], [2.47, 6.22, 1.08], [4.38, 5.29, 7.87], [0.93, 0.32, 7.39], [1.77, 7.85, 6.71], [2.0, 3.21, 5.74], [8.86, 9.18, 5.61]], "La": [[1.69, 2.73, 10.12], [5.19, 8.33, 6.35]], "O": [[0.53, 2.86, 3.56], [8.72, 0.87, 0.45], [7.25, 6.19, 10.13], [8.54, 5.24, 7.62], [5.09, 5.62, 5.91], [0.5, 0.74, 1.14], [4.16, 1.78, 9.53], [7.69, 10.49, 2.45], [2.71, 10.14, 1.58], [4.96, 4.68, 9.72], [7.39, 1.57, 8.19], [8.03, 3.47, 9.64], [9.99, 0.49, 3.47], [3.81, 4.98, 1.96], [9.82, 6.17, 9.91], [0.7, 1.42, 5.71], [5.97, 6.92, 8.01], [2.81, 1.51, 7.06], [3.18, 7.37, 5.44], [5.12, 7.61, 3.68], [10.11, 8.9, 1.36], [0.61, 6.46, 7.55], [0.22, 9.29, 6.38], [2.05, 7.94, 10.5], [5.16, 9.6, 2.01], [10.48, 3.96, 8.92], [4.34, 6.97, 0.42], [1.53, 9.5, 3.66], [9.25, 5.48, 4.15], [10.46, 9.66, 9.06], [0.03, 3.82, 6.16], [7.65, 9.56, 7.55], [8.59, 7.4, 6.46], [10.55, 3.63, 0.86], [4.19, 9.7, 9.76], [5.77, 3.69, 7.55], [6.86, 9.29, 5.03], [5.55, 4.46, 3.66], [8.15, 3.29, 5.86], [2.95, 2.16, 1.52], [5.29, 1.63, 2.57], [8.51, 5.1, 1.34], [1.97, 0.51, 9.33], [10.0, 1.43, 8.26], [4.24, 3.07, 5.3], [6.21, 3.53, 0.93], [3.38, 7.15, 8.17], [6.2, 1.61, 5.51], [2.64, 9.56, 7.42], [8.48, 2.8, 3.07], [6.25, 1.07, 0.09], [9.03, 8.41, 3.74], [2.72, 4.33, 7.27], [2.84, 1.68, 4.13], [8.24, 8.53, 9.92], [4.12, 9.91, 4.73], [2.57, 4.5, 4.22], [2.0, 5.18, 10.03], [7.12, 7.25, 1.88], [0.35, 6.31, 1.92], [0.6, 7.02, 5.13], [8.6, 0.62, 5.87], [2.56, 7.19, 2.9], [5.13, 0.11, 7.27]], "Zr": [[7.18, 1.85, 1.77], [0.39, 7.82, 3.34], [8.6, 10.54, 9.23], [5.93, 5.56, 0.86], [9.92, 4.36, 2.65]]}}, "density": {"method": "The volume that VASP's r²SCAN+rVV10 gave after the learned potential's quench.", "known_error": "It was 4% from the measured density (root mean square) in 45 oxide glasses and dense films.", "g_per_cm3": 7.96}, "thermal_conductivity": {"method": "Calculated by the harmonic theory of Allen and Feldman, in r²SCAN+rVV10 without spin, by our plane-wave PAW DFT code. That relaxed the cell's atoms again at its volume, to 0.003 eV/Å, and found its force constants by perturbation theory, at 500 eV and Γ. They were interpolated to 4×4×4 wavevectors, with the long-ranged forces of the Born charges. A mode's diffusivity sums its couplings to the others by the heat flux, and we gave that sum's delta function a Gaussian's standard deviation of 1.2 meV, which is four spacings of the lower half of the modes. The modes have Bose–Einstein statistics, and the structure is frozen at every temperature. Anharmonicity, the long free paths of sound waves, any electrons' heat and a film's interfaces are left out.", "known_error": "It usually reads low, and it failed its check on films. For about 55 bulk oxide glasses at room temperature, it gave a median 0.8 of the measured value, and 0.65 to 1.1 for eight in ten. About a quarter of those were measured as diffusivities, which we multiplied by our own heat capacities. For 19 oxide and nitride films the median was 0.8 too, but that range was 0.5 to 1.6, and it predicted the changes between one laboratory's films no better than assuming none. In–Zn and In–Ga–Zn oxides read 0.45 to 0.75, and no oxide of Hf or Zr could be checked. Other temperatures are nearly unchecked, and the cold values can be much lower still, as Si₃N₄'s was at 100 K.", "at_300_k_w_per_m_k": 0.881, "along_x_y_and_z_at_300_k_w_per_m_k": [0.881, 0.882, 0.88], "by_temperature_w_per_m_k": {"100 K": 0.4, "150 K": 0.573, "200 K": 0.709, "250 K": 0.809, "300 K": 0.881, "400 K": 0.972, "500 K": 1.02, "600 K": 1.05}}, "dielectric_response": {"method": "Perturbation theory in r²SCAN+rVV10 by our DFT code, on a shifted 2×2×2 mesh, with the ions' part from the harmonic modes at Γ. One soft mode can dominate that part in a cell.", "known_error": "These weren't themselves checked against measurements. In 356 oxide cells both constants were a median 2% above those of a method in VASP, whose static constant erred by about 25% against measured oxides. That one was 1.6 to 1.8 times too high for five of nine films with much La or Zr, and only 0.4 to 0.6 of the four highest measured constants, those of Nb₂O₅, SrTa₂O₆, LaLuO₃ and a bismuth borate.", "electronic_dielectric_constant": 4.27, "static_dielectric_constant": 20.5, "mean_born_charges_e": {"Al": 3.02, "Hf": 4.95, "La": 4.35, "O": -2.45, "Zr": 5.27}}, "run_times": ["r²SCAN+rVV10 relaxation, perturbation theory with a field and Allen–Feldman sums in our DFT code (98 atoms): 657 s on 16 vCPUs (AMD EPYC)."]}